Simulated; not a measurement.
{"formula": "Ca3Ge(SO4)2(OH)6·3H2O", "space_group": "P6_3/mmc", "property": "Bader charges", "method": {"name": "r²SCAN, with Bader's analysis of the density", "program": "our DFT code", "known_error": "In our tests on over 100 crystals, our DFT code's and VASP's mean charges of an element differed by 0.01 e in the median, and by about 0.3 e at most, in perchlorates, where our DFT code's match a calculation with all the electrons."}, "notes": ["Sites are numbered by element in the order of the structure's list, and are given only where an element's atoms differ by 0.05 e or more.", "A Bader charge is not an oxidation state: in a salt it's usually smaller, and in an alloy it also counts how the atoms share the space.", "Our own script averages the atoms' charges, and gives any maximum of the density on a bond between two like atoms of a non-metal or metalloid to those atoms.", "The remaining notes are on the crystal's structure and ground state.", "The gap in r²SCAN is typically 20 to 30% too narrow, by our tests."], "structure": {"cell": {"a": 8.486, "c": 10.824}, "sites": [["Ca", "6h", 0.1517, 0.3034, 0.25], ["Ge", "2a", 0, 0, 0], ["H", "12k", 0.156, 0.312, 0.5598], ["H", "12k", 0.4492, 0.8984, 0.6809], ["S", "4f", "1/3", "2/3", 0.0254], ["O", "4f", "1/3", "2/3", 0.6118], ["O", "6h", 0.508, 0.016, 0.25], ["O", "12k", 0.101, 0.202, 0.6099], ["O", "12k", 0.2382, 0.4764, 0.0685]], "relaxed_in": "r²SCAN", "starting_structure": "a measured one from the Crystallography Open Database"}, "values": {"mean_charges_e": {"Ca": 1.68, "Ge": 2.54, "H": 0.62, "S": 4.11, "O": -1.37}, "charges_of_unlike_sites_e": {"O1": -1.43, "O2": -1.25, "O3": -1.32, "O4": -1.45}, "mean_basin_volumes_Å3": {"Ca": 11.9, "Ge": 6.1, "H": 1.9, "S": 3.5, "O": 15.6}}, "ground_state": {"method": "r²SCAN", "program": "our DFT code", "energy_above_hull_meV_per_atom": 0, "magnetic_order": "none"}, "run_times": {"this_property": ["Our DFT code, r²SCAN single point with Bader charges (70 atoms, 100 k-points): 30 s on 16 vCPUs (AMD EPYC)."]}}